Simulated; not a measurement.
{"formula": "Ba6PdAs2", "space_group": "C2/m", "property": "electric field gradients and quadrupole couplings", "method": {"name": "r²SCAN+rVV10", "program": "dft", "known_error": "In our tests on 74 crystals, none a known magnet or with a U, 83 quadrupole couplings lay typically 10% from the measured ones, but small ones can be far off, and in four salts with nearly degenerate d orbitals Fe's Mössbauer splittings were mostly 1.6 to 3 times too large."}, "notes": ["The gradients are for atoms at rest. Vzz is the tensor's principal value of largest size. A coupling is the size of eQVzz/h, for the isotope's tabulated quadrupole moment Q (Stone, IAEA, INDC(NDS)-0833, 2021). A site's number counts its element's sites in the structure's order.", "The gradients are those of the magnetic state, whose order, uneven filling of the orbitals or slight distortion can give a site a gradient or an asymmetry that the structure's symmetry forbids. Where it makes a site's atoms differ, the largest is given. An NQR line leaves out the hyperfine field of that order, which would split it."], "caution": "Some of these results are doubtful; see the notes after them.", "structure": {"cell": {"a": 20.724, "b": 4.702, "c": 9.359, "beta": 103.98}, "sites": [["Ba", "4i", 0.1578, 0, 0.0928], ["Ba", "4i", 0.1732, 0, 0.5744], ["Ba", "4i", 0.4934, 0, 0.7619], ["Pd", "2a", 0, 0, 0], ["As", "4i", 0.3345, 0, 0.6678]], "relaxed_in": "r²SCAN+rVV10", "starting_structure": "a calculated one from the Alexandria database"}, "values": {"sites": {"Ba1": {"Vzz_1e21_V_per_m2": 7.89, "asymmetry": 0.36, "isotope": "137Ba", "quadrupole_coupling_size_MHz": 45.0, "highest_NQR_line_MHz": 23.0}, "Ba2": {"Vzz_1e21_V_per_m2": 1.22, "asymmetry": 0.2, "isotope": "137Ba", "quadrupole_coupling_size_MHz": 6.97, "highest_NQR_line_MHz": 3.51}, "Ba3": {"Vzz_1e21_V_per_m2": -7.68, "asymmetry": 0.2, "isotope": "137Ba", "quadrupole_coupling_size_MHz": 43.8, "highest_NQR_line_MHz": 22.1}, "Pd": {"Vzz_1e21_V_per_m2": null}, "As": {"Vzz_1e21_V_per_m2": 2.31, "asymmetry": 0.1, "Vzz_axis": "at 64° to its shortest bond (to Ba)", "isotope": "75As", "quadrupole_coupling_size_MHz": 17.4, "highest_NQR_line_MHz": 8.69}}}, "ground_state": {"method": "r²SCAN+rVV10", "program": "dft", "energy_above_hull_meV_per_atom": 62, "magnetic_order": "antiferromagnetic"}, "notes_on_the_results": {"notes": ["In 10²¹ V/m², Vzz comes out as +2.96 (asymmetry 0.38) at Pd. That isn't given as a value, since it's what is left of large parts that cancel, on which our codes have disagreed.", "By Löwdin's projections, As's p orbital along the axis of Vzz holds 1.35 electrons, and the two across it 1.35 each on average. These counts move charge from anions to cations, so they compare only between sites with like neighbours, and to about 0.03 electron. In our tests an imbalance of under 0.2 electron followed the gradient poorly.", "At Ba1, Ba2 and Ba3, a coarser mesh of k-points may change the gradient by up to a quarter, or by 0.04 × 10²¹ V/m² where it is small.", "The remaining notes are on the crystal's structure and ground state.", "Each spin is spread over several atoms or lies between them. The spin density's absolute value adds up to 1.85 μB per formula unit, and the moments within atomic spheres, without their signs, to 0.07. The state that counts as parallel spins has a net moment of 0.94 μB per formula unit, though part of that state's own spin density is opposed, so that its absolute value adds up to 1.99. DFT often gives a metal weak moments that the real one lacks, so this one's may not be real."]}, "run_times": {"this_property": ["r²SCAN+rVV10 single point with electric field gradients, 2 runs (9 atoms, spin-polarised): 20 min (450 k-points) and 45 min (972 k-points) on 16 vCPUs (Intel Xeon).", "r²SCAN+rVV10 single point with electric field gradients (9 atoms, 972 k-points, spin-polarised): 38 min on 32 vCPUs (Intel Xeon).", "r²SCAN+rVV10 single point with electric field gradients (9 atoms, 450 k-points, spin-polarised): 81 min on 4 vCPUs (Intel Xeon).", "r²SCAN+rVV10 single point (9 atoms, 240 k-points, spin-polarised): 93 min on 4 vCPUs (Intel Xeon).", "r²SCAN+rVV10 single point (9 atoms, 240 k-points, spin-polarised): 7.4 min on 16 vCPUs (Intel Xeon).", "Together these used 51 vCPU-hours."]}}